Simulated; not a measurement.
{"formula": "ZnScInO4", "space_group": "Imma", "property": "electric field gradients and quadrupole couplings", "method": {"name": "r²SCAN", "program": "dft", "known_error": "In our tests on 74 crystals, 83 quadrupole couplings of various elements lay typically 10% from the measured ones, and within 25% four times in five, though small ones can be far off."}, "notes": ["The gradients are for atoms at rest. Vzz is the tensor's principal value of largest size. A coupling is the size of eQVzz/h, for the isotope's tabulated quadrupole moment Q (Stone, IAEA, INDC(NDS)-0833, 2021). A site's number counts its element's sites in the structure's order.", "Spin–orbit coupling is left out, which can move the gradients at and beside In. In our tests it moved some heavy elements' by next to nothing, and Bi's in Bi₂Se₃ by over half.", "The remaining notes are on the crystal's structure and ground state.", "The gap in r²SCAN is typically 20 to 30% too narrow, by our tests."], "caution": "Some of these results are doubtful; see the notes after them.", "values": {"sites": {"Zn": {"Vzz_1e21_V_per_m2": 0.199, "asymmetry": 0.38, "isotope": "67Zn", "quadrupole_coupling_size_MHz": 0.587, "highest_NQR_line_MHz": 0.171}, "Sc": {"Vzz_1e21_V_per_m2": -0.72, "asymmetry": 0.29, "isotope": "45Sc", "quadrupole_coupling_size_MHz": 3.86, "highest_NQR_line_MHz": 0.819}, "In": {"Vzz_1e21_V_per_m2": 2.27, "asymmetry": 0.8, "Vzz_axis": "at 72° to its shortest bond (to O)", "isotope": "115In", "quadrupole_coupling_size_MHz": 42.4, "highest_NQR_line_MHz": 6.68}, "O1": {"Vzz_1e21_V_per_m2": 4.64, "asymmetry": 0.69, "isotope": "17O", "quadrupole_coupling_size_MHz": 2.87, "highest_NQR_line_MHz": 0.8}, "O2": {"Vzz_1e21_V_per_m2": -4.11, "asymmetry": 0.96, "isotope": "17O", "quadrupole_coupling_size_MHz": 2.55, "highest_NQR_line_MHz": 0.678}}}, "structure": {"cell": {"a": 6.23, "b": 6.253, "c": 8.833}, "sites": [["Zn", "4e", 0, 0.25, 0.6262], ["Sc", "4c", 0.25, 0.25, 0.25], ["In", "4a", 0, 0, 0], ["O", "8h", 0, 0.0201, 0.2472], ["O", "8i", 0.2401, 0.25, 0.0095]], "relaxed_in": "r²SCAN", "starting_structure": "a calculated one from the Alexandria database"}, "ground_state": {"method": "r²SCAN", "program": "dft", "energy_above_hull_meV_per_atom": 57, "magnetic_order": "none"}, "notes_on_the_results": {"notes": ["By Löwdin's projections, In's p orbital along the axis of Vzz holds 0.42 electrons, and the two across it 0.42 each on average. These counts move charge from anions to cations, so they compare only between sites with like neighbours, and to about 0.03 electron. In our tests an imbalance of under 0.2 electron followed the gradient poorly.", "Where the asymmetry is near 1, Vzz's sign and axis say little."]}, "run_times": {"this_property": ["r²SCAN single point with electric field gradients (14 atoms, 6×6×6 k-mesh): 13 s on 4 vCPUs (AMD EPYC).", "r²SCAN single point (14 atoms, 6×6×6 k-mesh): 23 s on 4 vCPUs (AMD EPYC).", "Together these used 2.4 vCPU-minutes."]}}